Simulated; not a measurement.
{"formula": "CsKPuF6", "space_group": "P-31c", "property": "effective masses", "method": {"name": "r²SCAN without spin–orbit coupling or phonons, as the bare bands' conductivity masses, averaged over each edge's carriers at 300 K", "program": "The DFT code and BoltzTraP2 26.3.1"}, "notes": ["A carrier's mass is the harmonic mean over directions.", "The distance to the next band is the least at one k-point, among the states within 0.1 eV of the edge.", "The masses are averaged over magnetic domains.", "A density-of-states mass is that of one band with both spins which would hold as many carriers.", "The moments are held in their order, which a real crystal may have lost at 300 K. Another order, even of nearly the same energy, can halve or double a heavy mass.", "Values are capped at 50 mₑ. A heavier mass is only rough, and the interpolation's noise can make it far too light.", "In reality an actinide's 5f bands are much changed by spin–orbit coupling and by correlation, which are left out, so the figures for any edge that is made of them are only a rough guide.", "The remaining notes are on the crystal's structure and ground state.", "A partly filled 5f shell has several states in r²SCAN, and a calculation can end in one that is up to 0.1 eV per atom above the lowest, with another gap and another ranking of the magnetic orders.", "r²SCAN puts the filled 5f levels of plutonium too high and the empty ones too low, so the real gap may be much wider than r²SCAN's, as it was by 1.5 to 2 eV in our tests of three dioxides.", "With spin–orbit coupling a gap in r²SCAN is usually too narrow, so it needn't be nearer the real one than the gap without.", "r²SCAN can choose the wrong magnetic order, or give one to a crystal that really has none."], "caution": "Some of these results are doubtful; see the notes after them.", "values": {"electron_mass_mₑ": "over 50", "electron_masses_by_direction_mₑ": {"in the ab plane": "over 50", "along c": "over 50"}, "electron_density_of_states_mass_mₑ": 25, "effective_density_of_conduction_states_at_300_K_per_cm3": 3e+21, "conduction_bottom_at": "M", "distance_to_the_next_conduction_band_of_its_spin_eV": 0.0, "distance_to_the_conduction_bottom_of_the_other_spin_eV": 0.96, "hole_mass_mₑ": "over 50", "hole_masses_by_direction_mₑ": {"in the ab plane": "over 50", "along c": "over 50"}, "hole_density_of_states_mass_mₑ": 24, "effective_density_of_valence_states_at_300_K_per_cm3": 2.9e+21, "valence_top_at": "Γ", "distance_to_the_next_valence_band_of_its_spin_eV": 0.0, "distance_to_the_valence_top_of_the_other_spin_eV": 2.74}, "structure": {"cell": {"a": 6.671, "c": 11.413}, "sites": [["Cs", "2b", 0, 0, 0], ["K", "2c", "1/3", "2/3", 0.25], ["Pu", "2d", "2/3", "1/3", 0.25], ["F", "12i", 0.0535, 0.4003, 0.6483]], "relaxed_in": "r²SCAN", "starting_structure": "a calculated one from the Alexandria database"}, "ground_state": {"method": "r²SCAN", "program": "dft", "energy_above_hull_meV_per_atom": 66, "magnetic_order": "ferromagnetic", "kind_of_order_is_decided_in_this_method": false}, "notes_on_the_results": {"notes": ["The conduction band comes within 0.02 eV of its bottom at Γ too.", "Electrons, whose edge lies at M: 390 mₑ in the ab plane and 860 along c, with a harmonic mean of 470. Their band comes within 0.02 eV of that edge at Γ, where the gap counts as direct. Their density-of-states mass, that of one band with both spins which would hold as many carriers as all their valleys do, is 24.5 mₑ. At the edge's own wavevector, the next band of its spin lies 0.01 eV higher. Among the states within 0.1 eV of the edge, that vertical distance falls to zero. The other spin's edge lies about 0.96 eV higher.", "Holes, whose edge lies at Γ: 890 mₑ in the ab plane and 710 along c, with a harmonic mean of 820. Their density-of-states mass, that of one band with both spins which would hold as many carriers as all their valleys do, is 24.0 mₑ. At the edge's own wavevector, the next band of its spin lies 0.02 eV lower. Among the states within 0.1 eV of the edge, that vertical distance falls to zero. The other spin's edge lies about 2.74 eV lower.", "HSE06 puts the valence top at M, so the holes' masses may differ from these.", "The gap of these bands, 1.50 eV, is well under HSE06's, 4.00, so their edges may be other states than the real ones, or have other shapes.", "The interpolation failed our checks on a uniform k-mesh of 120 points, so these masses are from one of 960, with any finer points near the band edges.", "The remaining notes are on the crystal's structure and ground state.", "The ground state's moments on plutonium are the spins alone, without the orbital moments that spin–orbit coupling brings. The real moments on plutonium, and their order, may be quite different, or they may vanish.", "The magnetic order is undecided, since the lowest states are too close to rank with confidence.", "A distortion to a lower symmetry strains the crystal by up to 1.5% and shifts atoms by up to 0.05 Å, which is averaged out in the structure that is given."], "on_the_method": {"known_error": "We have no test on magnets or on bands as narrow as its electrons' and holes', whose masses depend strongly on the functional, and whose real carriers often hop as small polarons."}}, "run_times": {"this_property": ["r²SCAN single point with band energies, 15 runs (18 atoms, 108 k-points, spin-polarised): from 76 s (bands at 1 k-point) to 4.8 min (bands at 320 k-points) on 16 vCPUs (Intel Xeon), summing to 39 min.", "BoltzTraP2, band interpolation and Boltzmann transport, 3 runs (18 atoms, 10 bands): from 4 s (39 irreducible k-points) to 5 s (268 irreducible k-points) on 4 vCPUs (Intel Xeon), summing to 13 s.", "Together these used 10 vCPU-hours."]}}